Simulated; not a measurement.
{"material": "amorphous SiO₂/largely crystalline HfO₂ with an oxide layer of Na", "family": "dipole layers between amorphous silica and largely crystalline hafnia", "design": {"dopant": "Na", "codopant": null, "share": 50}, "added_cations_1e14_per_cm2": {"Na": 7.26}, "method": "Learned potentials made this structure. NEP89 quenched the two films, and PET-MAD relaxed them, and then, with every mass set to 25 u, melted the middle of the stack at 5000 K, held it at 3200 K for 4.5 ps, cooled it to 1400 K in 9 ps and then to 100 K, and relaxed it. r²SCAN at 500 eV (PAW, Γ point, dipole correction) then relaxed it for up to 12 steps, towards 0.12 eV/Å. Atoms tagged 0 stayed where the potentials put them, and those tagged 2 moved as one body. The undoped stacks' and crystalline oxides' values were calculated beforehand in the DFT code, with the same PAW files. A threshold shift is the vacuum step of a blank, which is the same stack with a layer of HfO₂, less this stack's.", "check_against_measurements": "This method missed its check: for six elements, differences between mean shifts were 0.32 V off, where 0.25 was allowed and predicting no change gives 0.44. That supports a large change's direction, and not its size. The other quantities are unchecked. No measured shift was compared for Na.", "limits": "There is no silicon channel, gate metal or fixed charge, and the layer was put at the interface by hand. The potentials have no explicit long-range electrostatics. PET-MAD's energies favour large dipoles more than r²SCAN's do, so it probably exaggerates differences between layers. The slab's free faces can set its gap. The melt's height is fixed by an assumed volume for each oxide, which the added thickness mostly repeats.", "note": "This is one small glass. Its step scatters from glass to glass by 0.6 to 1.2 V, depending on the layer, so only the mean of many is a prediction. A state's shares are as the DFT code divides it among the atoms, and another division would give other shares.", "zero_of_the_shifts": "The blank only adds HfO₂ to HfO₂, which should shift nothing, yet its vacuum step lies 0.26 ± 0.05 V from that of the stack with no layer, for an unknown cause. So the zero of these shifts is unsure by about that much, and those from the blank were mostly more negative than the measured ones.", "threshold_shift_of_all_cells_V": {"mean": -1.595, "standard_error": 0.097, "cells": 127, "mean_from_the_stack_with_no_layer": -1.33}, "r2SCAN": {"vacuum_step_hafnia_less_silica_eV": 0.993, "slab_gap_eV": 3.237, "highest_filled_state_shares": {"O": 0.94, "Si": 0.0, "Hf": 0.04, "Na": 0.01}, "lowest_empty_state_shares": {"O": 0.66, "Si": 0.27, "Hf": 0.0, "Na": 0.07}, "threshold_shift_V": -2.833, "largest_force_left_eV_per_angstrom": 0.118, "dopants": {"Na": {"effective_coordination_number": 4.5, "oxygen_bond_angstrom": 2.356, "share_of_its_oxygens_on_Si": 0.53, "share_of_its_oxygens_on_Hf": 0.57}}, "Si_O_Si_bridges": 46, "oxygens_on_one_Si": 5, "O_O_bonds": 0}, "structure_from_the_learned_potentials": {"cell_angstrom": [10.5, 10.5, 28.0], "elements": "O Si O Si O O Si Si O Si O Si O O O O Si O O O O Si Si O O O Si O O O O O Si O O O O Si O O O O Si O O Si Si Si O O O Si O O Si O O O O O O Si Si O O O O O Si Si Si Si O Hf O O Hf O O O Hf Hf O O O Hf O Hf O Hf O O Hf O O O O Hf O O O O O Hf Hf O O Hf Hf O O Hf Hf O Hf O O Hf O O O O O O O O Hf O Hf O Hf O O O O O O Hf O O O Hf Hf Hf Na O O Na Na Na O O Na Na Na Na", "tags": "001110000111110001010111100110010101011101101011111100110110000000000011112222222112121111212222121111112121222222222121111222211122121211112111111111111111", "positions_angstrom": [[10.264, 2.8, 5.341], [2.263, 7.018, 6.885], [4.401, 5.394, 11.984], [6.869, 0.927, 12.619], [3.143, 7.51, 11.096], [3.798, 2.827, 8.13], [10.419, 5.594, 7.38], [8.931, 3.667, 5.849], [3.517, 6.931, 5.882], [5.245, 6.457, 12.963], [3.753, 0.784, 9.87], [4.204, 2.307, 9.574], [6.815, 6.161, 12.422], [4.861, 9.129, 10.268], [2.628, 7.058, 8.465], [5.298, 7.05, 7.706], [6.586, 6.3, 8.298], [1.89, 1.611, 12.707], [7.691, 7.498, 8.363], [8.787, 6.744, 10.595], [1.378, 5.684, 6.702], [1.577, 0.018, 12.484], [4.033, 8.743, 11.593], [8.071, 4.244, 11.281], [9.136, 2.375, 9.795], [4.754, 1.205, 6.189], [3.985, 2.627, 6.526], [6.443, 0.191, 11.209], [0.764, 10.433, 11.007], [5.816, 10.239, 8.159], [1.142, 0.468, 5.971], [4.999, 8.037, 12.683], [9.658, 3.0, 8.411], [3.064, 9.835, 12.266], [2.437, 2.69, 5.977], [2.207, 4.185, 12.783], [10.167, 6.987, 8.157], [7.564, 5.772, 11.047], [5.8, 1.951, 9.647], [7.222, 0.075, 13.96], [7.506, 3.908, 5.063], [0.855, 7.905, 10.201], [5.326, 0.158, 9.86], [3.308, 9.922, 7.281], [10.418, 3.245, 12.004], [5.055, 7.336, 6.119], [0.471, 9.443, 9.801], [9.062, 7.581, 9.207], [6.486, 5.711, 9.815], [8.229, 1.787, 12.196], [9.347, 9.167, 9.526], [3.054, 4.62, 11.491], [1.452, 8.335, 6.377], [1.031, 9.946, 8.377], [2.16, 6.952, 10.0], [3.697, 3.354, 10.688], [5.306, 8.948, 5.895], [2.065, 5.394, 10.442], [4.974, 6.089, 14.459], [5.923, 6.235, 5.253], [10.247, 4.506, 8.563], [1.723, 9.815, 6.956], [6.281, 4.722, 5.824], [6.855, 5.044, 7.314], [4.933, 3.802, 5.896], [8.547, 2.899, 7.232], [9.44, 5.187, 6.159], [0.447, 2.175, 7.826], [0.943, 2.064, 6.256], [4.836, 10.209, 6.853], [1.116, 2.992, 13.132], [9.009, 2.908, 11.364], [9.431, 5.218, 17.233], [0.664, 9.205, 17.649], [0.698, 6.327, 22.874], [0.693, 8.769, 22.935], [9.447, 2.381, 22.512], [2.444, 6.376, 20.915], [4.193, 6.326, 22.872], [2.445, 1.128, 20.931], [2.444, 7.622, 22.504], [4.049, 3.905, 17.386], [0.779, 7.75, 19.08], [9.444, 9.101, 21.122], [4.161, 10.428, 19.182], [5.946, 2.381, 22.513], [4.11, 5.237, 19.226], [6.037, 1.12, 18.885], [4.248, 10.302, 15.413], [2.525, 6.674, 18.677], [5.941, 6.38, 20.914], [9.73, 7.952, 17.088], [0.697, 4.963, 21.397], [2.444, 3.846, 21.115], [7.695, 8.769, 22.937], [0.695, 3.525, 22.931], [9.572, 2.754, 17.295], [9.444, 7.624, 22.505], [7.192, 2.619, 15.939], [5.948, 4.909, 17.265], [7.739, 0.004, 19.326], [0.647, 2.97, 14.633], [0.67, 2.524, 19.163], [9.402, 6.697, 18.642], [4.195, 10.215, 21.413], [2.286, 2.809, 17.299], [9.447, 6.376, 20.918], [0.656, 3.969, 17.669], [7.696, 10.217, 21.415], [5.946, 3.851, 21.118], [7.696, 1.083, 22.89], [2.445, 2.378, 22.513], [0.695, 10.215, 21.414], [9.448, 3.847, 21.113], [7.698, 4.963, 21.394], [0.698, 1.082, 22.889], [4.193, 8.767, 22.933], [7.829, 3.87, 17.44], [4.196, 1.081, 22.888], [7.538, 7.548, 18.564], [4.374, 2.454, 18.739], [0.692, 10.483, 19.313], [5.969, 0.133, 17.144], [5.946, 9.105, 21.125], [7.698, 3.526, 22.928], [5.945, 1.132, 20.931], [5.944, 7.623, 22.504], [2.455, 5.322, 17.144], [9.452, 1.286, 18.778], [4.504, 7.684, 18.272], [4.194, 4.962, 21.396], [2.444, 9.101, 21.122], [7.72, 5.111, 19.252], [9.446, 1.128, 20.932], [2.385, 8.132, 17.051], [7.693, 6.328, 22.868], [2.302, 0.147, 17.305], [2.407, 1.436, 18.848], [0.763, 5.243, 19.205], [7.544, 2.456, 18.805], [4.194, 3.524, 22.929], [5.721, 1.214, 15.279], [3.994, 9.514, 17.241], [6.001, 6.358, 18.797], [2.366, 1.412, 15.316], [9.733, 0.131, 17.182], [0.71, 9.929, 13.658], [9.376, 1.689, 15.306], [2.95, 6.669, 15.263], [5.837, 3.475, 11.556], [5.774, 1.966, 13.245], [4.518, 2.758, 15.792], [6.009, 4.21, 14.769], [9.163, 9.251, 13.803], [7.92, 0.493, 8.956], [7.869, 9.301, 17.307]]}, "structure_after_r2SCAN": {"cell_angstrom": [10.5, 10.5, 28.0], "elements": "O Si O Si O O Si Si O Si O Si O O O O Si O O O O Si Si O O O Si O O O O O Si O O O O Si O O O O Si O O Si Si Si O O O Si O O Si O O O O O O Si Si O O O O O Si Si Si Si O Hf O O Hf O O O Hf Hf O O O Hf O Hf O Hf O O Hf O O O O Hf O O O O O Hf Hf O O Hf Hf O O Hf Hf O Hf O O Hf O O O O O O O O Hf O Hf O Hf O O O O O O Hf O O O Hf Hf Hf Na O O Na Na Na O O Na Na Na Na", "tags": "001110000111110001010111100110010101011101101011111100110110000000000011112222222112121111212222121111112121222222222121111222211122121211112111111111111111", "positions_angstrom": [[10.264, 2.8, 5.341], [2.263, 7.018, 6.885], [4.484, 5.334, 11.852], [7.216, 0.573, 12.239], [3.281, 7.518, 10.989], [3.798, 2.827, 8.13], [10.419, 5.594, 7.38], [8.931, 3.667, 5.849], [3.517, 6.931, 5.882], [5.316, 6.332, 12.927], [3.816, 0.688, 9.782], [4.177, 2.236, 9.564], [6.878, 6.168, 12.363], [5.046, 9.235, 10.513], [2.628, 7.058, 8.465], [5.298, 7.05, 7.706], [6.586, 6.3, 8.298], [1.931, 1.618, 12.633], [7.691, 7.498, 8.363], [8.845, 6.649, 10.551], [1.378, 5.684, 6.702], [1.558, 0.031, 12.402], [4.081, 8.726, 11.679], [8.095, 4.171, 11.306], [9.204, 2.375, 9.802], [4.754, 1.205, 6.189], [3.985, 2.627, 6.526], [7.0, 0.101, 10.674], [0.764, 10.477, 10.942], [5.816, 10.239, 8.159], [1.142, 0.468, 5.971], [4.936, 7.895, 12.77], [9.658, 3.0, 8.411], [3.009, 9.784, 12.243], [2.437, 2.69, 5.977], [2.304, 4.216, 12.8], [10.167, 6.987, 8.157], [7.609, 5.703, 11.022], [5.784, 1.961, 9.679], [7.534, -0.41, 13.478], [7.506, 3.908, 5.063], [0.913, 7.91, 10.24], [5.482, 0.168, 9.822], [3.308, 9.922, 7.281], [10.498, 3.308, 12.047], [5.055, 7.336, 6.119], [0.484, 9.419, 9.796], [9.06, 7.553, 9.211], [6.531, 5.66, 9.788], [8.465, 1.678, 12.185], [9.38, 9.122, 9.517], [3.105, 4.591, 11.443], [1.452, 8.335, 6.377], [1.031, 9.946, 8.377], [2.205, 6.954, 10.007], [3.626, 3.26, 10.68], [5.306, 8.948, 5.895], [2.086, 5.399, 10.451], [5.108, 5.757, 14.358], [5.923, 6.235, 5.253], [10.247, 4.506, 8.563], [1.723, 9.815, 6.956], [6.281, 4.722, 5.824], [6.855, 5.044, 7.314], [4.933, 3.802, 5.896], [8.547, 2.899, 7.232], [9.44, 5.187, 6.159], [0.447, 2.175, 7.826], [0.943, 2.064, 6.256], [4.836, 10.209, 6.853], [1.225, 3.002, 13.134], [9.113, 2.885, 11.38], [9.634, 4.488, 16.613], [0.911, 8.458, 17.074], [0.949, 5.554, 22.266], [0.943, 7.996, 22.327], [9.698, 1.608, 21.904], [2.694, 5.604, 20.307], [4.444, 5.553, 22.264], [2.695, 0.356, 20.323], [2.694, 6.85, 21.896], [4.278, 3.192, 16.874], [0.99, 7.007, 18.488], [9.695, 8.328, 20.514], [4.422, 9.656, 18.567], [6.197, 1.608, 21.905], [4.352, 4.495, 18.641], [6.282, 0.368, 18.301], [4.449, 9.705, 14.882], [2.742, 5.908, 18.1], [6.192, 5.608, 20.306], [9.99, 7.206, 16.42], [0.948, 4.191, 20.789], [2.695, 3.074, 20.508], [7.946, 7.996, 22.329], [0.946, 2.753, 22.323], [9.766, 1.99, 16.703], [9.695, 6.852, 21.897], [7.394, 1.991, 15.36], [6.19, 4.179, 16.721], [7.984, -0.76, 18.725], [0.828, 2.983, 14.657], [0.899, 1.761, 18.502], [9.663, 5.925, 18.037], [4.445, 9.443, 20.805], [2.562, 2.058, 16.728], [9.698, 5.604, 20.31], [0.881, 3.207, 16.937], [7.947, 9.444, 20.807], [6.197, 3.079, 20.51], [7.947, 0.311, 22.282], [2.696, 1.606, 21.905], [0.945, 9.443, 20.806], [9.699, 3.074, 20.506], [7.949, 4.19, 20.786], [0.949, 0.309, 22.282], [4.444, 7.994, 22.325], [8.073, 3.146, 16.904], [4.447, 0.308, 22.28], [7.809, 6.788, 17.982], [4.629, 1.694, 18.164], [0.916, 9.729, 18.713], [6.244, -0.583, 16.54], [6.197, 8.332, 20.518], [7.949, 2.753, 22.32], [6.196, 0.36, 20.323], [6.195, 6.85, 21.896], [2.715, 4.579, 16.571], [9.684, 0.531, 18.172], [4.752, 6.942, 17.69], [4.445, 4.19, 20.788], [2.694, 8.329, 20.514], [7.981, 4.368, 18.665], [9.696, 0.355, 20.324], [2.615, 7.38, 16.468], [7.944, 5.556, 22.26], [2.53, -0.615, 16.738], [2.631, 0.692, 18.262], [1.0, 4.494, 18.541], [7.778, 1.699, 18.233], [4.445, 2.751, 22.321], [5.935, 0.602, 14.772], [4.236, 8.767, 16.652], [6.242, 5.642, 18.21], [2.692, 0.743, 14.89], [9.943, -0.64, 16.555], [0.686, 10.01, 13.6], [9.579, 1.023, 14.701], [2.857, 5.819, 14.758], [5.86, 3.257, 11.564], [5.898, 1.366, 12.749], [4.732, 2.158, 15.197], [6.187, 3.796, 14.487], [9.5, 8.725, 14.318], [8.068, 0.39, 8.721], [8.058, 8.551, 16.819]]}, "run_times": ["melt and quench of 2 cells with the learned potential PET-MAD, 64 runs (156 atoms): 2,113 to 5,849 s each on 4 vCPUs (AMD EPYC, Intel Xeon).", "r²SCAN relaxation, 127 runs (156 atoms): 108 to 734 s each on 16 vCPUs (AMD EPYC, Intel Xeon).", "HSE06 single point, 4 runs (156 atoms): 373 to 751 s each on 16 vCPUs (AMD EPYC, Intel Xeon)."]}